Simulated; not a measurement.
{"material": "amorphous Nd₀.₉In₀.₁O₁.₅ on Ge", "family": "amorphous insulators on silicon, germanium and other cubic channels", "design": {"channel": "Ge", "host": "Nd", "guest": "In", "share": 0.1, "nitrogen": 0}, "what": "band alignment of amorphous Nd₀.₉In₀.₁O₁.₅ and Ge(001), as the mean of 10 stacks", "method": "A stack is periodic, with two abrupt interfaces on Ge(001), and has no native oxide, interlayer, hydrogen or fixed charge. The insulator has just enough extra anions to take the electrons of the faces' cut bonds. The insulator was melted and quenched between the faces by the learned potential PET-MAD, with every mass set to 25 u, under restraints that keep the channel whole, its back bonds free of anions, the anions apart and the film unpolarised. Then r²SCAN relaxed it for up to about eight steps at one k-point, with the channel's inner planes held, and lined up the two sides by the potentials at their atoms. The insulator's edges are medians over 6 cells of the glass alone, which PET-MAD quenched and r²SCAN relaxed. They are from PBE0 with 1/ε∞ of exact exchange, in one snapshot of PET-MAD's zero-point and 300 K vibrations. The channel's edges are HSE06's at r²SCAN's lattice, with the valence edge raised as spin–orbit coupling raises r²SCAN's. The code is our DFT code, but for the channel's lattice and spin–orbit shift and the glass's ε∞, which are VASP's. The optical permittivity is from r²SCAN in VASP.", "check_against_measurements": {"summary": "This method failed its check, against internal photoemission from one group on 12 channels and photoemission from seven groups on silicon. Between channels, a change in the insulator's conduction edge over the channel's valence edge was 0.68 eV off (root mean square), where 0.5 was allowed and predicting no change gives 0.70. A change of insulator was 0.69 eV off for electrons, against 0.64, and 0.87 for holes, against 0.92. Without silica, both were about twice as far off as predicting no change. Against internal photoemission, the conduction edges of insulators other than silica lay 0.5 eV too low on silicon, on average, and 0.5 eV too high on germanium. Barriers for holes were 0.7 eV too high on average, and Al₂O₃'s and HfO₂'s on silicon 0.9 to 2.3 eV too high. Nine of the alloy channels weren't compared, SiGe among them. The channel's gap, which the barrier for electrons subtracts, is unchecked, as are the density, the permittivity and the bonds.", "properties": {}}, "known_limit": "Where our DFT code holds a lanthanide's 4f shell in the core, it uses pslibrary's PAW files with an added f projector. That projector was set by agreement with VASP, so a repeat in VASP isn't wholly independent.", "caveats": ["The potential feels no long-range field, and it sets where the ions near the interface end up, and so the interface's dipole. Melting eight pairs again in r²SCAN moved their mean barriers by up to 0.7 eV, and the standard errors leave that out.", "A stack has a gap if r²SCAN gives it over 0.3 eV at its one k-point. The others are averaged in, and the mean is unsound if they are the majority.", "The learned potential treated Nd as La. DFT has Nd with its 4f shell in the core, so the edges leave out any 4f levels.", "By our own rule, a cell is partly crystallised if its cations' strongest Bragg peak is over half a perfect crystal's. Glassy ones have 0.15 to 0.4 of it, and some lie between.", "The hybrid's gaps of these glasses can miss those of real films by about 2 eV either way. Silica's is 9.9 eV against a measured 8.9 (Afanas'ev and Stesmans, 2000)."], "percent_of_stacks_with_a_gap": 80.0, "channel_gap_ev": 0.618, "values": {"electron_barrier_ev": 2.263, "hole_barrier_ev": 1.672, "insulator_gap_ev": 4.552, "density_g_cm3": 6.586, "optical_permittivity": 4.141}, "standard_errors_of_sampling": {"electron_barrier_ev": 0.131, "hole_barrier_ev": 0.103, "insulator_gap_ev": 0.121, "density_g_cm3": 0.082, "optical_permittivity": 0.04}, "standard_deviation_between_stacks_ev": 0.303, "with_the_glass_edges_from": {"r2scan": {"electron_barrier_ev": 1.787, "hole_barrier_ev": 0.79}, "hse06": {"electron_barrier_ev": 2.089, "hole_barrier_ev": 1.459}, "dielectric_dependent_pbe0_at_rest": {"electron_barrier_ev": 2.418, "hole_barrier_ev": 1.798}}, "partly_crystallised_but_counted_with_the_rest": {"stacks": "2 of 10", "cells_of_the_glass": "0 of 6"}, "definitions": "The barrier for holes is the channel's valence edge less the insulator's, and that for electrons is the insulator's conduction edge less the channel's. By our own rule, the glass's valence edge passes over one filled level for every 20 anions, which in oxides usually puts it 0.2 to 0.7 eV under the highest, and with nitrogen can put it further. Its conduction edge passes over up to as many empty levels that are spread over fewer than ten atoms.", "run_times": ["r²SCAN and HSE06 on the channel's crystal in our DFT code (8 atoms): 44 s on 16 vCPUs (Intel Xeon).", "melt, quench and vibrations of the glass with PET-MAD, 6 runs (95 atoms): 1,326 to 1,377 s each on 4 vCPUs (AMD EPYC).", "r²SCAN relaxation of the glass in our DFT code, 6 runs (95 atoms): 189 to 937 s each on 16 vCPUs (AMD EPYC).", "levels of the glass in our DFT code, once with HSE06 and twice with dielectric-dependent PBE0, 6 runs (95 atoms): 258 to 744 s each on 16 vCPUs (AMD EPYC, Intel Xeon).", "melt and quench of the insulator on the channel with PET-MAD, 10 runs (224 atoms): 914 to 1,237 s each on 16 vCPUs (AMD EPYC, Intel Xeon).", "r²SCAN relaxation of the stack in our DFT code, 10 runs (224 atoms): 381 to 754 s each on 16 vCPUs (AMD EPYC, Intel Xeon)."]}